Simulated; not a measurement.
{"formula": "AgBiO2", "space_group": "P2_1/m", "property": "Seebeck coefficient against doping and temperature", "of": {"carriers": "holes"}, "method": {"name": "Boltzmann equation at a constant relaxation time, on r²SCAN's bands with spin–orbit coupling and without rVV10", "program": "The DFT code and BoltzTraP2 26.3.1", "known_error": "In our only tests with gaps over 1 eV in r²SCAN, on three oxides and TiCoSb, whose gaps reach 2.2 eV, it fell short of all 14 measured coefficients, typically by a third."}, "notes": ["BoltzTraP2 interpolated the bands from 400 k-points that symmetry leaves distinct, and misses further points near the edges by about 1 meV.", "Each mass is that of one parabolic band with as many holes and the same conductivity or Seebeck coefficient.", "The values without an axis are for grains of all orientations side by side. In so low a symmetry the axes are the conductivity's principal ones, which are found anew at each doping and temperature.", "While one sign of carrier conducts, the coefficient depends on how the relaxation time changes with energy, and not on its length. The second set of values has scattering in proportion to the density of states, which in doped crystals missed measurements by more, nearly always falling short, and sometimes had the wrong sign.", "Doping only moves the Fermi level in the static crystal's bands, which is crude at 10²¹ per cm³. Phonon drag and polarons are left out, and whether the crystal can be so doped or so heated isn't calculated.", "The remaining notes are on the crystal's structure and ground state.", "r²SCAN+rVV10 puts Cu's and Ag's filled d levels too high, so such a compound's gap is typically 0.8 to 1.5 eV too narrow, and can close."], "caution": "Some of these results are doubtful; see the notes after them.", "structure": {"cell": {"a": 6.559, "b": 3.518, "c": 6.711, "beta": 116.16}, "sites": [["Ag", "2e", 0.0282, 0.25, 0.1793], ["Bi", "2e", 0.4337, 0.25, 0.7368], ["O", "2e", 0.3775, 0.25, 0.3051], ["O", "2e", 0.6827, 0.25, 0.0783]], "relaxed_in": "r²SCAN+rVV10", "starting_structure": "a calculated one from the Materials Project"}, "values": {"net_doping_per_cm3": [1e+18, 1e+19, 1e+20, 1e+21], "seebeck_coefficient_microvolt_per_K": {"300 K": [627, 430, 242, 104], "600 K": [740, 542, 346, 167], "900 K": [788, 592, 395, 204]}, "seebeck_coefficient_with_scattering_by_density_of_states_microvolt_per_K": {"300 K": [547, 350, 166, 52], "600 K": [661, 463, 270, 112], "900 K": [691, 530, 334, 156]}, "seebeck_coefficient_by_axis_microvolt_per_K": {"best conducting": {"300 K": [621, 424, 236, 100], "600 K": [732, 534, 338, 159], "900 K": [779, 583, 385, 194]}, "second": {"300 K": [631, 433, 244, 98], "600 K": [737, 538, 343, 163], "900 K": [786, 589, 392, 201]}, "third": {"300 K": [640, 443, 259, 132], "600 K": [776, 578, 382, 199], "900 K": [819, 626, 428, 232]}}, "conductivity_over_relaxation_time_1e18_per_ohm_m_s": {"300 K": [0.02, 0.2, 1.9, 17], "600 K": [0.017, 0.17, 1.7, 16], "900 K": [0.015, 0.15, 1.5, 14]}, "conductivity_over_relaxation_time_by_axis_1e18_per_ohm_m_s": {"best conducting": {"300 K": [0.029, 0.29, 2.8, 24], "600 K": [0.024, 0.24, 2.4, 22], "900 K": [0.021, 0.21, 2.1, 19]}, "second": {"300 K": [0.023, 0.23, 2.2, 20], "600 K": [0.02, 0.2, 1.9, 18], "900 K": [0.017, 0.17, 1.7, 16]}, "third": {"300 K": [0.0066, 0.066, 0.65, 6.9], "600 K": [0.0072, 0.072, 0.72, 7.6], "900 K": [0.0076, 0.076, 0.76, 7.8]}}, "undoped_seebeck_coefficient_microvolt_per_K": {"900 K": -407}, "undoped_seebeck_coefficient_with_scattering_by_density_of_states_microvolt_per_K": {"900 K": -796}, "undoped_seebeck_coefficient_by_axis_microvolt_per_K": {"best conducting": {"900 K": -441}, "second": {"900 K": -282}, "third": {"900 K": -527}}, "undoped_conductivity_over_relaxation_time_1e18_per_ohm_m_s": {"900 K": 0.0012}, "undoped_conductivity_over_relaxation_time_by_axis_1e18_per_ohm_m_s": {"best conducting": {"900 K": 0.0014}, "second": {"900 K": 0.0013}, "third": {"900 K": 0.001}}, "undoped_carriers_of_each_sign_per_cm3": {"900 K": 2e+16}, "fermi_level_below_the_valence_band_top_eV": {"300 K": [-0.12, -0.06, 0.01, 0.11], "600 K": [-0.31, -0.19, -0.07, 0.08], "900 K": [-0.52, -0.34, -0.16, 0.04]}, "conductivity_mass_in_electron_masses": {"300 K": [1.4, 1.4, 1.5, 1.7], "600 K": [1.7, 1.7, 1.7, 1.8], "900 K": [1.9, 1.9, 1.9, 2.0]}, "seebeck_mass_in_electron_masses": {"300 K": [2.8, 2.8, 3.0, 3.8], "600 K": [3.4, 3.4, 3.4, 3.6], "900 K": [3.3, 3.3, 3.3, 3.3]}, "highest_power_factor_over_relaxation_time_1e10_W_per_m_K2_s": {"300 K": 18, "600 K": 44, "900 K": 60}, "doping_at_that_power_factor_per_cm3": {"300 K": 1e+21, "600 K": 1e+21, "900 K": 1e+21}, "seebeck_coefficient_at_that_power_factor_microvolt_per_K": {"300 K": 104, "600 K": 167, "900 K": 204}, "gap_of_these_bands_eV": 1.44}, "ground_state": {"method": "r²SCAN+rVV10", "program": "dft", "energy_above_hull_meV_per_atom": 26, "magnetic_order": "none"}, "notes_on_the_results": {"notes": ["The bands have a gap of 1.44 eV, against a gap of 1.51 eV without spin–orbit coupling.", "Within 0.3 eV of their top, the valence bands have maxima at a point near k = (0.5, 0.35, −0.5) (2 valleys) and at the zone-boundary point k = (0.5, 0.5, 0) (one valley, 0.22 eV lower). Here k is in the reciprocal axes of the conventional cell. Valleys with a barrier of under 15 meV between them count as one.", "At 900 K and light doping, the undoped crystal's own electrons and holes shrink the second set's values, which then hang on the gap.", "The undoped values hang on the gap, and the coefficient above all on the assumption that electrons and holes have the same relaxation time. At 900 K they hold only for a perfect crystal, since a real one's defects can outnumber so few carriers. At 900 K the coefficient can be tens of μV/K off, since the sums count no state over 18 kT from the Fermi level. At 300 and 600 K the gap is too wide for the sums to give them.", "The highest power factor is sought among the dopings of 10¹⁷ to 10²¹ per cm³ that give the coefficient the carriers' own sign, and leave the Fermi level within 0.5 eV of the gap. At 300, 600 and 900 K it is still rising at one of those limits.", "The remaining notes are on the crystal's structure and ground state.", "Learned potentials relaxed some other structures of this formula and put them higher, and DFT didn't calculate them, so one may still be lower."]}, "run_times": {"this_property": ["r²SCAN single point, 2 runs (8 atoms): 10 s (64 k-points) and 13 s (288 k-points) on 4 vCPUs (AMD EPYC).", "r²SCAN single point with band energies, 4 runs (8 atoms, 64 k-points): from 7 s (bands at 11 k-points) to 14 s (bands at 138 k-points) on 4 vCPUs (AMD EPYC), summing to 41 s.", "r²SCAN+SOC single point with band energies, 3 runs (8 atoms, 64 k-points): from 12 s (bands at 47 k-points) to 44 s (bands at 302 k-points) on 16 vCPUs (Intel Xeon), summing to 77 s.", "BoltzTraP2, band interpolation and Boltzmann transport (8 atoms, 8 bands, 400 irreducible k-points): 6 s on 4 vCPUs (AMD EPYC).", "BoltzTraP2, band interpolation and search for valleys (8 atoms, 8 bands, 400 irreducible k-points): 5 s on 4 vCPUs (AMD EPYC).", "Together these used 26 vCPU-minutes."]}}